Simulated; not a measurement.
{"formula": "Sr2NCl", "space_group": "R-3m", "property": "band gap", "method": {"name": "HSE06, without phonons or spin–orbit coupling, but for the values that name the coupling", "program": "dft", "known_error": "In our tests on 150 semiconductors to which it gave 1 to 4 eV, HSE06 missed the measured gap by 0.3 eV on average, and was up to about 1 eV too narrow in ionic ones."}, "notes": ["Coordinates of k are in the reciprocal axes of the conventional cell."], "values": {"band_gap_eV": 2.92, "gap_type": "direct", "valence_top_at": "zone-boundary point k = (0, 0.5, 1)", "conduction_bottom_at": "zone-boundary point k = (0, 0.5, 1)", "least_direct_gap_eV": 2.92, "band_gap_with_spin_orbit_eV": 2.9}, "structure": {"cell": {"a": 3.889, "c": 21.106}, "sites": [["Sr", "6c", 0, 0, 0.2698], ["N", "3a", 0, 0, 0], ["Cl", "3b", 0, 0, 0.5]], "relaxed_in": "r²SCAN", "starting_structure": "a measured one from the Crystallography Open Database"}, "ground_state": {"method": "r²SCAN", "program": "dft", "energy_above_hull_meV_per_atom": 0, "band_gap_eV": 2.21, "magnetic_order": "none"}, "notes_on_the_results": {"notes": ["The gap with spin–orbit coupling is HSE06's, less the 0.02 eV that the coupling takes from the gap in r²SCAN on this structure."]}, "run_times": {"this_property": ["HSE06 single point with band energies (4 atoms, 108 k-points, bands at 2 k-points): 7 s on 16 vCPUs (AMD EPYC).", "r²SCAN+SOC single point with band energies (4 atoms, 108 k-points, with a search for the band edges over many further k-points): 4 s on 16 vCPUs (AMD EPYC).", "Together these used 2.9 vCPU-minutes.", "Of these, the runs added for a study of the band edges with spin–orbit coupling (methods run: r²SCAN+SOC) used 64 vCPU-seconds.", "A calculation may also rest on runs that weren't added for it."]}}